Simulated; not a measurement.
{"formula": "TbBe3P3", "space_group": "R-3", "property": "relaxed structure and formation energy", "method": {"name": "r²SCAN", "program": "our DFT code", "known_error": "On compounds of trivalent lanthanides with 4f in the core in our tests, it missed measured volumes by 1.5% and five formation enthalpies by 0.1 eV per atom on average. Its competing phases and elements may have used any of our builds. Put on one zero, their energies agreed within 0.13 meV per atom in nine of ten, but about one magnetic run in fifty ended in another state."}, "notes": ["A learned potential took the relaxation's first steps, and DFT finished it. No distortion of lower symmetry was looked for, except any that an order of spins or orbitals brings, so the crystal may be unstable against one.", "The hull is built from a list of measured and predicted phases of these elements, in the same method. Most of those were relaxed by a learned potential and then loosely by DFT, which in a few left the potential's cell as it was.", "Tb is calculated as trivalent, with its 4f electrons held in the core, so their moment and levels are left out. Its PAW file is pslibrary's, regenerated with an added f projector that was set by agreement with VASP.", "Holding 4f in the core leaves false steps in formation energy from one lanthanide to the next. The energy above the hull mostly cancels these steps. A frozen 4f shell overstates the lanthanides' contraction. In our r²SCAN tests against measured cells, insulators' volumes were typically 2% too large with Pr or Nd and 1 to 2% too small with Dy to Tm, against 0.5% too large with Y, La or Lu."], "caution": "Some of these results are doubtful; see the notes after them.", "values": {"formation_energy_eV_per_atom": -0.78, "energy_above_hull_meV_per_atom": 0, "band_gap_eV": 0.49, "gap_is_direct": false, "least_direct_gap_eV": 1.19, "density_g_per_cm3": 4.05, "volume_Å3_per_atom": 16.35, "magnetic_order_without_4f_moments": "none", "dimensions_of_bonding": 3, "is_polar": false, "nearest_neighbours_Å": {"Be–P": 2.21, "Tb–P": 2.79}, "neighbours": {"Tb": "6 P (3 at 2.79 and 3 at 2.80 Å), 6 Be (3 at 3.21 and 3 at 3.24 Å) and 3 Tb at 3.69 Å [TbP₆ octahedron, angles 83 to 97°]", "Be": "4 P at 2.21 to 2.24 Å, 3 Be (2 at 2.66 and 1 at 2.70 Å) and 2 Tb at 3.21 and 3.24 Å [BeP₄ tetrahedron, angles 106 to 113°]", "P": "4 Be at 2.21 to 2.24 Å and 2 Tb at 2.79 and 2.80 Å"}, "lowest_mixture_of_other_formulas": [{"formula": "Be3P2", "space_group": "P4_2/nmc", "share_of_atoms": 0.714, "formation_energy_eV_per_atom": -0.331, "structure_is_by_analogy": true}, {"formula": "TbP", "space_group": "Fm-3m", "share_of_atoms": 0.286, "formation_energy_eV_per_atom": -1.874, "structure_is_from": "the Materials Project"}], "energy_above_that_mixture_meV_per_atom": -8}, "structure": {"cell": {"a": 6.399, "c": 19.365}, "sites": [["Tb", "6c", 0, 0, 0.1663], ["Be", "18f", -0.0007, 0.3308, 0.9583], ["P", "18f", 0.0007, 0.3312, 0.4072]], "relaxed_in": "r²SCAN", "before_relaxation": {"source": "a guess, made by putting other elements into another crystal's structure, and relaxing or resizing it with learned potentials", "space_group": "R-3", "cell": {"a": 6.414, "c": 19.28}, "sites": [["Tb", "6c", 0, 0, 0.1663], ["Be", "18f", 0.0009, 0.3319, 0.9584], ["P", "18f", 0.0004, 0.3294, 0.4077]]}}, "notes_on_the_results": {"notes": ["With a gap as narrow as this crystal's, r²SCAN can put the wrong valley lowest, as it does in Ge.", "Through its 6 P, Tb shares edges with 3 Tb and 6 Be, and corners with 12 Be. Through its 4 P, Be shares edges with 2 Tb and 3 Be, and corners with 4 Tb and 6 Be (Be–P–Be 111 to 113°).", "The formation energy is relative to hcp Tb (taken without spin, though weak 5d moments would lower that metal by about 20 meV per atom in r²SCAN with 4f frozen), hcp Be and black P (measured enthalpies usually start from red P or else from white P, which lies higher).", "Learned potentials relaxed some other structures of this formula and put them higher, and DFT didn't calculate them, so one may still be lower. The nearest is in space group P6_3/mmc, and is estimated to lie about 50 meV per atom higher.", "The relaxed crystal is itself among the listed phases, one built by analogy with a form of TbBe₃As₃.", "No moments survive from a start with parallel spins.", "The band gap is indirect, from Γ to the zone-boundary point k = (0.5, 0, 0.5). The least direct gap lies at Γ. Here k is in the reciprocal axes of the conventional cell.", "In r²SCAN, a gap as narrow as this crystal's is often half the real one, or less."]}, "run_times": {"relaxation_and_ground_state": ["The learned potential PET-OMat, first guess at the structure, which DFT may not use (14 atoms): 14 s on 4 vCPUs (Intel Xeon).", "Our DFT code, r²SCAN single point, 3 runs (14 atoms): from 13 s (50 k-points, spin-polarised) to 28 s (196 k-points) on 4 vCPUs (Intel Xeon), summing to 63 s.", "Our DFT code, r²SCAN relaxation (14 atoms, 98 k-points, 5 steps): 7 s on 16 vCPUs (Intel Xeon).", "Our DFT code, r²SCAN single point with band energies (14 atoms, 100 k-points, bands at 113 k-points): 10 s on 16 vCPUs (Intel Xeon).", "Our DFT code, r²SCAN single point with band energies (14 atoms, 100 k-points, bands at 10 k-points): 9 s on 4 vCPUs (Intel Xeon).", "Together these used 10 vCPU-minutes."]}}